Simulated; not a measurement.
{"material": "amorphous Zr₆₀La₄₀ oxide", "nominal_atomic_percent": {"La": 14.29, "O": 64.29, "Zr": 21.43}, "how_its_cells_were_made": "The learned potential PET-MAD-S 1.6 cooled 6 melts of about 98 atoms (starting temperature 3800 to 4400 K) at 84 to 270 K/ps, with its pressure corrected to DFT's, to 45% of their starting temperature, and then to 300 K in a few ps. VASP, in r²SCAN+rVV10 without spin, then relaxed each glass's atoms and volume at 0 K. Springs kept the hot anions from pairing. So fast a quench leaves more disorder than a real glass has, and the composition may really crystallise or unmix.", "cell": "Number 6 of 6. One cell's values scatter about the glass's.", "atoms_in_the_cell": {"La": 14, "O": 63, "Zr": 21}, "structure": {"method": "A learned potential's quench, last relaxed in r²SCAN+rVV10 by our DFT code.", "cubic_cell_side_angstrom": 11.129, "positions_angstrom": {"La": [[4.38, 5.04, 2.82], [6.68, 2.09, 0.51], [9.92, 3.27, 5.28], [1.14, 1.33, 8.01], [8.08, 4.96, 2.73], [6.21, 2.05, 3.92], [8.87, 10.4, 10.12], [2.56, 9.78, 5.75], [0.66, 8.68, 8.57], [10.21, 2.58, 0.47], [3.98, 10.28, 2.25], [5.94, 0.27, 6.8], [6.76, 8.28, 8.01], [6.71, 5.19, 6.07]], "O": [[6.14, 6.28, 3.72], [8.0, 6.72, 1.19], [10.35, 0.87, 4.12], [8.4, 10.1, 7.56], [3.49, 2.51, 7.62], [1.33, 2.07, 5.65], [7.76, 6.21, 8.45], [8.12, 1.56, 2.36], [8.95, 8.89, 1.81], [4.84, 9.0, 0.37], [10.13, 3.71, 9.26], [10.23, 0.08, 1.14], [0.23, 11.05, 9.65], [9.72, 1.64, 7.16], [10.77, 8.86, 10.82], [1.61, 2.65, 10.02], [10.85, 3.39, 2.9], [0.7, 6.04, 8.89], [2.96, 6.7, 1.55], [3.55, 8.3, 3.9], [7.61, 8.42, 10.26], [8.4, 4.08, 0.6], [6.92, 3.78, 9.69], [2.96, 0.04, 11.05], [3.25, 5.61, 9.71], [9.55, 5.93, 4.43], [5.04, 6.97, 6.31], [8.67, 4.25, 7.12], [2.42, 3.17, 3.49], [4.59, 2.38, 10.42], [4.5, 7.95, 8.93], [4.35, 1.31, 5.3], [5.03, 9.54, 5.89], [0.63, 7.97, 4.71], [4.53, 1.39, 1.86], [6.08, 3.73, 2.16], [2.77, 10.55, 8.05], [0.22, 4.7, 0.51], [10.31, 7.3, 6.98], [2.66, 4.06, 0.98], [7.35, 10.62, 0.87], [8.55, 1.55, 10.12], [6.08, 9.2, 2.93], [4.88, 3.94, 4.87], [7.53, 7.73, 5.66], [7.67, 0.57, 5.21], [0.01, 4.74, 6.59], [2.17, 7.62, 6.98], [5.19, 5.0, 7.91], [2.27, 11.04, 3.84], [9.31, 9.63, 4.42], [0.23, 10.36, 6.73], [9.52, 6.3, 10.23], [5.73, 10.5, 8.96], [5.71, 6.37, 0.11], [1.68, 9.33, 1.83], [2.73, 5.03, 6.47], [2.37, 8.64, 10.24], [0.15, 6.67, 2.11], [7.74, 3.62, 4.62], [1.32, 1.3, 1.48], [1.87, 5.76, 3.95], [6.56, 2.4, 7.55]], "Zr": [[1.47, 4.64, 10.13], [3.74, 6.39, 7.69], [3.87, 7.18, 10.94], [0.95, 10.51, 0.36], [1.12, 1.47, 3.61], [6.89, 8.61, 1.03], [8.94, 10.87, 2.64], [3.92, 9.96, 9.6], [9.89, 5.58, 8.23], [5.09, 3.22, 8.67], [8.48, 2.73, 8.45], [1.14, 4.64, 2.36], [3.08, 2.08, 0.59], [9.53, 7.73, 5.14], [3.25, 2.98, 5.62], [1.74, 7.72, 3.0], [1.14, 6.18, 5.89], [7.53, 5.63, 10.49], [5.65, 8.1, 4.59], [9.96, 7.39, 0.77], [9.47, 10.97, 6.04]]}}, "density": {"method": "The volume that VASP's r²SCAN+rVV10 gave after the learned potential's quench.", "known_error": "It was 4% from the measured density (root mean square) in 45 oxide glasses and dense films.", "g_per_cm3": 5.86}, "thermal_conductivity": {"method": "Calculated by the harmonic theory of Allen and Feldman, in r²SCAN+rVV10 without spin, by our plane-wave PAW DFT code. That relaxed the cell's atoms again at its volume, to 0.003 eV/Å, and found its force constants by perturbation theory, at 500 eV and Γ. They were interpolated to 4×4×4 wavevectors, with the long-ranged forces of the Born charges. A mode's diffusivity sums its couplings to the others by the heat flux, and we gave that sum's delta function a Gaussian's standard deviation of 1 meV, which is four spacings of the lower half of the modes. The modes have Bose–Einstein statistics, and the structure is frozen at every temperature. Anharmonicity, the long free paths of sound waves, any electrons' heat and a film's interfaces are left out.", "known_error": "It usually reads low, and it failed its check on films. For about 55 bulk oxide glasses at room temperature, it gave a median 0.8 of the measured value, and 0.65 to 1.1 for eight in ten. About a quarter of those were measured as diffusivities, which we multiplied by our own heat capacities. For 19 oxide and nitride films the median was 0.8 too, but that range was 0.5 to 1.6, and it predicted the changes between one laboratory's films no better than assuming none. In–Zn and In–Ga–Zn oxides read 0.45 to 0.75, and no oxide of Hf or Zr could be checked. Other temperatures are nearly unchecked, and the cold values can be much lower still, as Si₃N₄'s was at 100 K.", "cautions": ["Some of these results are doubtful; see the notes after them."], "at_300_k_w_per_m_k": 0.882, "along_x_y_and_z_at_300_k_w_per_m_k": [0.845, 0.843, 0.959], "by_temperature_w_per_m_k": {"100 K": 0.461, "150 K": 0.633, "200 K": 0.75, "250 K": 0.829, "300 K": 0.882, "400 K": 0.946, "500 K": 0.98, "600 K": 1.0}, "notes_on_the_results": {"cautions": ["In this cell, some interpolated modes away from Γ are imaginary, and are left out."]}}, "dielectric_response": {"method": "Perturbation theory in r²SCAN+rVV10 by our DFT code, on a shifted 2×2×2 mesh, with the ions' part from the harmonic modes at Γ. One soft mode can dominate that part in a cell.", "known_error": "These weren't themselves checked against measurements. In 356 oxide cells both constants were a median 2% above those of a method in VASP, whose static constant erred by about 25% against measured oxides. That one was 1.6 to 1.8 times too high for five of nine films with much La or Zr, and only 0.4 to 0.6 of the four highest measured constants, those of Nb₂O₅, SrTa₂O₆, LaLuO₃ and a bismuth borate.", "electronic_dielectric_constant": 4.53, "static_dielectric_constant": 28.8, "mean_born_charges_e": {"La": 4.23, "O": -2.64, "Zr": 5.11}}, "notes_on_the_results": {"remarks": ["2 of the 6 melts showed Bragg peaks at first, and ended amorphous only when cooled again, faster."]}, "run_times": ["r²SCAN+rVV10 relaxation, perturbation theory with a field and Allen–Feldman sums in our DFT code (98 atoms): 551 s on 16 vCPUs (AMD EPYC)."]}